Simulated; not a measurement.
{"formula": "LaMoO4F", "space_group": "C2/m", "property": "electronic permittivity and Born charges", "method": {"name": "HSE06 perturbation theory, with the ions held, on the structure from r²SCAN", "program": "dft", "known_error": "In our tests of HSE06 on 19 crystals without moments, the electronic permittivity was typically 2% from the measured one, and at worst 35% too low."}, "notes": ["The indices and the reflectance, at normal incidence, hold well below the gap and above the vibrations, and the polarisability is by Clausius and Mossotti's relation. A single permittivity is a mean over directions, and the single index and the reflectance follow from the mean electronic permittivity. The principal indices are listed lowest first, and the birefringence is their spread.", "Tensors have x along a and y in the plane of a and b, and a Born tensor is that of the atom at its site's listed position, with a row for each direction of the field. An element's sites are numbered in the structure's order.", "The structure's stability wasn't tested in HSE06.", "The remaining notes are on the crystal's structure and ground state.", "In a wide-gap oxide of Ti, V, Nb, Ta, Mo or W, the gap in r²SCAN is typically 0 to 15% below the measured edge of absorption, by our tests."], "values": {"electronic_permittivity": 2.89, "refractive_index": 1.7, "principal_refractive_indices": [1.67, 1.694, 1.731], "birefringence": 0.061, "reflectance_below_the_gap": 0.067, "electronic_polarisability_Å3_per_formula_unit": 12.0, "electronic_permittivity_tensor": [[2.89, 0, -0.05], [0, 2.79, 0], [-0.05, 0, 2.97]], "born_charges_e": [{"site": "La", "mean": 4.61, "tensor": [[4.86, 0, 0.24], [0, 4.34, 0], [0.1, 0, 4.62]]}, {"site": "Mo", "mean": 4.14, "tensor": [[4.16, 0, -0.25], [0, 3.72, 0], [-0.1, 0, 4.54]]}, {"site": "O1", "mean": -1.76, "tensor": [[-0.59, 0, -0.13], [0, -0.64, 0], [-0.3, 0, -4.07]]}, {"site": "O2", "mean": -1.72, "tensor": [[-3.7, 0, -0.79], [0, -0.55, 0], [-0.58, 0, -0.92]]}, {"site": "O3", "mean": -1.94, "tensor": [[-1.33, 0.95, 0.68], [0.82, -3.06, -0.9], [0.72, -0.7, -1.45]]}, {"site": "F", "mean": -1.38, "tensor": [[-2.08, 0, -0.42], [0, -0.76, 0], [-0.56, 0, -1.29]]}]}, "structure": {"cell": {"a": 9.975, "b": 7.667, "c": 7.151, "beta": 107.74}, "sites": [["La", "4i", 0.2054, 0, 0.1101], ["Mo", "4i", 0.3501, 0, 0.7249], ["O", "4i", 0.2674, 0, 0.4719], ["O", "4i", 0.4671, 0, 0.2251], ["O", "8j", 0.2033, 0.3195, 0.157], ["F", "4i", 0.013, 0, 0.8248]], "relaxed_in": "r²SCAN", "starting_structure": "a calculated one from the Alexandria database"}, "ground_state": {"method": "r²SCAN", "program": "dft", "energy_above_hull_meV_per_atom": 29, "magnetic_order": "none"}, "notes_on_the_results": {"notes": ["The remaining notes are on the crystal's structure and ground state.", "Another structure of this formula, one built by analogy with a form of SmMoO₄F, in space group P2_1/c, lies 19 meV per atom below the crystal."]}, "run_times": {"this_property": ["HSE06 single point (14 atoms, 12 k-points): 8 s on 16 vCPUs (AMD EPYC).", "HSE06 DFPT permittivity and Born charges with their ground state (14 atoms, 12 k-points, further k-points of its own for the field's response): 40 s on 16 vCPUs (AMD EPYC).", "Together these used 13 vCPU-minutes."]}}